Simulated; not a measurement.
{"subject": "a clean grain boundary", "material": "W (bcc)", "boundary": "Σ35 (513)[11-2] symmetric tilt boundary", "method": "Plane-wave PAW DFT in our DFT code, at 0 K, without vibrations or spin–orbit coupling. The cell is a periodic bicrystal of 94 atoms, with two equivalent boundaries about 13 Å apart. r²SCAN relaxed its atoms (to 0.01 eV/Å, from a shaken start in place of the program's test for saddles) and its third vector, with the other two held at r²SCAN's bulk lattice. The boundary's energy is the bicrystal's excess over the perfect crystal, on the same k-points in the plane. The work of separation is the energy to part one boundary into two faces in the same repeat, so it has no plastic work and no larger reconstruction. The faces are as the cut leaves them, and may keep part of the boundary. r²SCAN relaxed the faces on a coarser mesh, and their energy is on the bicrystal's. The values in PBEsol and RPBE are single points on r²SCAN's structures, scaled evenly to each method's own bulk volume. The bicrystal's mesh has 60 k-points, a Gaussian smearing of 0.15 eV is extrapolated to none, and the smooth cutoff's middle is 450 eV in r²SCAN, 450 eV in PBEsol and 450 eV in RPBE. The search for lower electronic states was on for these energies.", "search": "Potentials only proposed the structures. 968 trials, many with annealing, varied the grains' slide and the boundary's number of atoms, in repeats of up to 2 coincidence cells. Most ran on the learned potential NEP89, and the learned potential PET-MAD ranked the best. The first two searches, which were independent, ended on the same energy. r²SCAN relaxed 6 candidates, and this is the lowest that ended soundly, or the simplest within 0.003 J/m² plus 0.7% of it. The cut is the weakest that the potential found among 72 flat and wavy ones.", "lab_check": "This sort missed its lab check, of clean boundaries in metals. The median of three of our higher-energy boundaries stood for a polycrystal. The energies were measured hot, and ours are at 0 K. Works of separation are unchecked.", "our_tests": "These are of samples from all our crystals. Of 62 boundaries searched again, about three times as long and from other seeds, 4 fell by 3 to 5% in energy and no other by over 1%. In 30, grains 1.7 times as thick changed the energy by 1.3% on average (at most 6.5%), and the excess volume by 0.03 Å (10% of its mean). Relaxing 13 again, with no symmetry and the program's own tolerances and test for saddles, left 12 within 0.5%, while one grain of the other transformed. On six, VASP's r²SCAN was within 3% of our DFT code's in the work of separation, and in the energy within 4%, or 0.003 J/m² for a twin of 0.02.", "geometry": {"relation": "The upper grain is the lower one turned by 180° about the boundary's normal.", "disorientation_deg": 34.0, "lower_grain's_directions": {"x": "[11-2]", "y": "[-5 13 4]"}, "r²SCAN_lattice_constants_A": [3.169, 3.169, 3.169], "in_series": ["symmetric tilt about [11-2], at 122.9° (the tilt angle, which is 0° on (1-10))"]}, "boundary_energy_J_m2": {"r²SCAN": 2.92, "PBEsol": 2.81, "RPBE": 2.608}, "work_of_separation_J_m2": {"r²SCAN": 4.97, "PBEsol": 5.15, "RPBE": 4.3}, "agreement": "The methods agree on the sign of the boundary's energy, and span 11% of r²SCAN's value. The methods agree on the sign of the work of separation, and span 17% of r²SCAN's value.", "r²SCAN_plain_faces": {"about": "r²SCAN relaxed the perfect crystal's slab, 14 Å thick or more and in its smallest repeat, at the flat cut on this plane that the potential found weakest. Where the grains' planes differ, it's the mean of their two slabs. The work to those faces is the work of that cleaving less the boundary's energy.", "work_of_cleaving_the_perfect_crystal_J_m2": 7.86, "work_of_separation_to_those_faces_J_m2": 4.94}, "r²SCAN_form": {"about": "A bond joins atoms within 3.83 Å. An atom is disturbed if its nearest shells, of twelve or more atoms, lie, as a root mean square, over a tenth of the shortest bond from their places in either grain. A hole's radius is the distance from its middle to the nearest nucleus. Counts are for one boundary.", "excess_volume_A3_per_A2": 0.36, "repeat_in_coincidence_cells": 1, "repeat's_area_A2": 59.4, "the_boundary's_plane_is": "no mirror or glide plane", "disturbed_atoms_per_nm2": 33.7, "net_bonds_missing_per_nm2": 11.8, "bonds_cut_in_separation_per_nm2": 52.2, "shortest_distances_A": {"bicrystal": {"W–W": 2.42}, "bulk": {"W–W": 2.74}}, "roomiest_hole's_radius_A": {"bicrystal": 2.24, "bulk": 1.77}}, "r²SCAN_sites": {"about": "The 12 most disturbed of the boundary's unlike sites, and then the bulk's.", "columns": ["element", "height_over_the_boundary_A", "in_each_repeat", "bonds", "shortest_bond_A", "mean_bond_A", "voronoi_volume_A3", "bader_charge_e"], "rows": [["W", 0.58, 1, 12, 2.46, 2.93, 16.6, -0.17], ["W", -0.53, 1, 12, 2.42, 2.89, 15.9, -0.15], ["W", -0.57, 1, 12, 2.56, 2.9, 16.5, -0.19], ["W", 0.64, 1, 13, 2.64, 2.96, 17.0, -0.07], ["W", -0.64, 1, 14, 2.69, 3.02, 17.8, 0.09], ["W", 0.83, 1, 14, 2.65, 3.03, 18.0, 0.11], ["W", -1.08, 1, 14, 2.71, 3.1, 19.1, 0.05], ["W", -1.74, 1, 13, 2.46, 2.97, 16.2, -0.14], ["W", -0.98, 1, 15, 2.69, 3.08, 17.8, 0.1], ["W", 1.08, 1, 15, 2.66, 3.12, 18.3, 0.07], ["W", 1.69, 1, 13, 2.42, 2.95, 15.7, -0.16], ["W", 1.79, 1, 13, 2.56, 2.96, 16.9, -0.02], ["W", "bulk", null, 14, 2.74, 2.93, 15.9, 0.0]]}, "r²SCAN_other_forms": [{"repeat_in_coincidence_cells": 1, "boundary_energy_J_m2": 2.96, "excess_volume_A3_per_A2": 0.36}, {"repeat_in_coincidence_cells": 1, "boundary_energy_J_m2": 3.015, "excess_volume_A3_per_A2": 0.35}], "r²SCAN_structure": {"about": "The relaxed bicrystal, in Cartesian Å. One boundary lies at z = 12.95, and the other at about 0.", "cell": [[7.762, 0.0, 0.0], [-1.294, 7.654, 0.0], [0.0, 0.0, 25.894]], "atoms": ["W -0.07 6.79 0.58", "W 1.29 4.33 0.64", "W 2.51 1.99 0.83", "W 2.58 7.37 1.08", "W 3.89 5.11 1.69", "W 5.15 2.65 1.79", "W 6.46 0.22 1.92", "W 6.48 5.37 2.30", "W -0.01 2.95 2.49", "W 1.28 0.58 2.80", "W 1.30 5.82 3.08", "W 2.56 3.41 3.35", "W 3.87 1.03 3.56", "W 3.87 6.32 3.92", "W 5.17 3.87 4.17", "W 6.46 1.47 4.40", "W 6.46 6.72 4.68", "W -0.01 4.31 4.95", "W 1.28 1.90 5.21", "W 1.28 7.15 5.48", "W 2.57 4.74 5.76", "W 3.87 2.34 6.01", "W 3.87 7.61 6.29", "W 5.17 5.18 6.56", "W 6.46 2.78 6.83", "W -0.01 0.38 7.09", "W -0.02 5.63 7.36", "W 1.28 3.23 7.62", "W 2.57 0.81 7.88", "W 2.57 6.07 8.17", "W 3.87 3.67 8.42", "W 5.15 1.26 8.67", "W 5.17 6.48 8.95", "W 6.46 4.10 9.28", "W 0.00 1.70 9.51", "W -0.03 6.95 9.79", "W 1.24 4.56 10.02", "W 2.58 2.12 10.23", "W 2.55 7.40 10.58", "W 3.92 4.99 10.83", "W 5.17 2.48 11.09", "W 6.44 0.06 11.20", "W 6.43 5.41 11.87", "W -0.04 3.03 11.97", "W 1.35 0.75 12.31", "W 1.31 5.99 12.38", "W 2.61 3.50 12.41", "W 6.54 0.86 13.52", "W 5.18 3.32 13.59", "W 3.95 5.66 13.78", "W 3.89 0.28 14.03", "W 2.58 2.54 14.64", "W 1.31 5.00 14.74", "W 0.01 7.44 14.87", "W -0.01 2.29 15.24", "W 6.48 4.70 15.44", "W 5.19 7.07 15.75", "W 5.17 1.83 16.03", "W 3.91 4.24 16.30", "W 2.60 6.62 16.51", "W 2.60 1.33 16.86", "W 1.30 3.78 17.12", "W 0.00 6.18 17.35", "W 0.01 0.93 17.63", "W 6.48 3.35 17.89", "W 5.19 5.75 18.15", "W 5.19 0.50 18.43", "W 3.90 2.91 18.71", "W 2.60 5.31 18.96", "W 2.60 0.05 19.24", "W 1.30 2.47 19.50", "W 0.01 4.87 19.78", "W 6.48 7.27 20.03", "W 6.49 2.02 20.31", "W 5.19 4.42 20.57", "W 3.90 6.84 20.83", "W 3.90 1.58 21.11", "W 2.60 3.99 21.37", "W 1.32 6.40 21.62", "W 1.30 1.17 21.90", "W 0.01 3.55 22.23", "W 6.47 5.95 22.45", "W 6.50 0.71 22.74", "W 5.23 3.09 22.97", "W 3.89 5.53 23.18", "W 3.91 0.25 23.53", "W 2.55 2.66 23.77", "W 1.30 5.18 24.03", "W 0.02 7.60 24.15", "W 0.04 2.25 24.82", "W 6.51 4.63 24.92", "W 5.12 6.90 25.25", "W 5.16 1.66 25.33", "W 3.85 4.15 25.36"]}, "run_times": ["search for the boundary's low forms, on the learned potential NEP89 (in LAMMPS) and the learned potential PET-MAD, 2 runs: 363 to 391 s each on 16 vCPUs (AMD EPYC).", "r²SCAN relaxation of the bulk, in our DFT code (1 atoms): 18 s on 16 vCPUs (AMD EPYC).", "r²SCAN relaxation of one form of the boundary, with single points of it and of the perfect crystal, in our DFT code, 5 runs (94 atoms): 705 to 1,741 s each on 16 vCPUs (AMD EPYC, AMD EPYC 9755, Intel Xeon).", "r²SCAN relaxation of one form of the boundary, with single points of it and of the perfect crystal, in our DFT code (192 atoms): 1,494 s on 32 vCPUs (AMD EPYC 9755).", "r²SCAN single points of the bicrystal and the perfect crystal, in our DFT code, 3 runs (94 atoms): 2,084 to 3,136 s each on 16 vCPUs (AMD EPYC, Intel Xeon, Intel Xeon 6975P-C).", "search for the weakest cut, on the learned potential PET-MAD (94 atoms): 92 s on 16 vCPUs (AMD EPYC).", "r²SCAN relaxation and single point of the cleaved cell, in our DFT code (94 atoms): 3,123 s on 32 vCPUs (Intel Xeon).", "PBEsol relaxation of the bulk, in our DFT code (1 atoms): 13 s on 16 vCPUs (AMD EPYC).", "PBEsol single points of the bicrystal and the perfect crystal, in our DFT code (94 atoms): 3,833 s on 16 vCPUs (Intel Xeon).", "PBEsol single point of the cleaved cell, in our DFT code (94 atoms): 559 s on 32 vCPUs (Intel Xeon).", "RPBE relaxation of the bulk, in our DFT code (1 atoms): 14 s on 16 vCPUs (AMD EPYC).", "RPBE single points of the bicrystal and the perfect crystal, in our DFT code (94 atoms): 974 s on 16 vCPUs (AMD EPYC).", "RPBE single point of the cleaved cell, in our DFT code (94 atoms): 1,086 s on 32 vCPUs (Intel Xeon).", "search for the perfect crystal's weakest flat cut, on the learned potential PET-MAD (53 atoms): 28 s on 8 vCPUs (AMD EPYC).", "r²SCAN relaxation and single point of the cleaved cell, in our DFT code (53 atoms): 548 s on 16 vCPUs (AMD EPYC)."]}